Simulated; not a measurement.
{"formula": "Ni7GaAs2", "space_group": "I4/mmm", "property": "plasma frequency and Fermi velocity", "method": {"name": "r²SCAN", "program": "The DFT code and BoltzTraP2 26.3.1", "known_error": "In our tests on 28 metals, its plasma frequencies missed the measured ones by 13% in the median and were mostly too high, most of all in the magnets Fe and FeSn, at 1.7 and 2.6 times the measured."}, "notes": ["BoltzTraP2 interpolated the bands from 180 irreducible k-points. The sums over the Fermi surface are at 300 K, without spin–orbit coupling. The plasma frequency is Drude's, unscreened. All electrons are taken to have one mean free path λ, which isn't calculated. Correlations that make electrons heavier are left out."], "values": {"plasma_frequency_eV": 4.19, "rms_fermi_velocity_1e5_m_per_s": 5.05, "resistivity_times_mean_free_path_1e-16_ohm_m2": 14.9, "lowest_plasma_frequency_eV": 4.02, "highest_plasma_frequency_eV": 4.51, "resistivity_times_mean_free_path_along_best_axis_1e-16_ohm_m2": 13.6, "resistivity_times_mean_free_path_along_worst_axis_1e-16_ohm_m2": 15.6}, "structure": {"cell": {"a": 3.63, "c": 18.693}, "sites": [["Ni", "2a", 0, 0, 0], ["Ni", "4d", 0, 0.5, 0.25], ["Ni", "8g", 0, 0.5, 0.0919], ["Ga", "2b", 0, 0, 0.5], ["As", "4e", 0, 0, 0.1696]], "relaxed_in": "r²SCAN", "starting_structure": "a calculated one from the Alexandria database"}, "ground_state": {"method": "r²SCAN", "program": "dft", "energy_above_hull_meV_per_atom": 23, "magnetic_order": "none"}, "notes_on_the_results": {"notes": ["The plasma frequency is 4.02 eV in the ab plane and 4.51 along c, with a root mean square of 4.19. On their own k-mesh, these sums have 0.32 states per eV and atom at the Fermi level.", "The resistivity times λ is 15.6 × 10⁻¹⁶ Ω m² in the ab plane and 13.6 along c, with a harmonic mean of 14.9."]}, "run_times": {"this_property": ["r²SCAN single point with band energies (10 atoms, 512 k-points, bands at 72 k-points): 20 s on 4 vCPUs (AMD EPYC).", "r²SCAN single point with band energies, 2 runs (10 atoms, 512 k-points): 10 s (bands at 180 k-points) and 16 s (bands at 320 k-points) on 16 vCPUs (AMD EPYC).", "BoltzTraP2, band interpolation and Boltzmann transport, 2 runs (10 atoms, 10 bands): 7 s (72 irreducible k-points) and 7 s (180 irreducible k-points) on 4 vCPUs (AMD EPYC).", "Together these used 9.2 vCPU-minutes."]}}